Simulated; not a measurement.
{"formula": "BaMgIrAl2", "space_group": "P4/mmm", "property": "optical response and colour of a metal", "method": {"name": "r²SCAN", "program": "dft", "known_error": "In our tests on 21 metals, its reflectance near 633 nm missed the measured one by 4 percentage points in the median, but by 19 to 28 in copper, TiN and AuAl₂, and in an earlier test by 38 in VN."}, "notes": ["The spectrum is that of independent particles, without local fields or spin–orbit coupling. The free electrons' damping isn't calculated, but taken as 0.1 eV. The transitions between bands are smeared by 0.1 eV, and their lifetimes, which would smooth peaks and dips, are left out.", "A reflectance is a flat surface's at normal incidence, and the colour is that of its mirror reflection in daylight. They and ε are means over polarisations. The film is free-standing and has that mean ε, and the sunlight is AM1.5G. The sphere is far smaller than the wavelength, and a value for a range is a mean over photon energy.", "These are the figures of the magnetic order that is given, and can change much with that order. The plasma energy and colour can be far off if the moments are false.", "The lowest plasmon is taken as the first energy at which ε₁ rises through zero with an ε₂ under 2, or under 5 if that zero is sharp. The strongest peak of energy loss can lie far higher. Over 8 eV ε₁ often grazes zero, so the plasmon can be many eV wide, and another zero could have counted. Its energy hasn't been tested against measurement."], "caution": "The crystal's structure or ground state is in some doubt; see the notes after the results.", "structure": {"cell": {"a": 4.826, "c": 5.095}, "sites": [["Ba", "1a", 0, 0, 0], ["Mg", "1c", 0.5, 0.5, 0], ["Ir", "1d", 0.5, 0.5, 0.5], ["Al", "2e", 0, 0.5, 0.5]], "relaxed_in": "r²SCAN", "starting_structure": "a calculated one from the Alexandria database"}, "values": {"unscreened_plasma_energy_of_free_electrons_eV": 2.6, "least_unscreened_plasma_energy_over_polarisations_eV": 2.46, "polarisation_of_plasmon_and_onset": "none, as they are those of the mean ε", "lowest_plasmon_eV": 11.8, "interband_onset_eV": null, "reflectance_percent": {"450 nm": 46, "550 nm": 45, "633 nm": 41, "650 nm": 41}, "permittivity_at_633_nm": {"ε1": 14, "ε2": 12}, "interband_ε2": {"0.5 eV": 7.4, "0.75 eV": 7.7, "1 eV": 6.7, "1.25 eV": 7.1, "1.5 eV": 8.0, "2 eV": 13, "3 eV": 17, "5 eV": 6.1}, "colour_CIELAB": {"L*": 72, "a*": -2, "b*": -2, "C*": 3}, "sunlight_absorbed_by_an_opaque_piece_percent": 59, "daylight_through_a_10_nm_film_percent": 27, "width_of_hyperbolic_range_eV": 0.0, "absorption_of_a_small_sphere_in_water_um2_per_um3": {"400 to 700 nm": 10, "700 to 1350 nm": 4.0}, "mean_interband_ε2_from_800_to_2500_nm": 7.3}, "ground_state": {"method": "r²SCAN", "program": "dft", "energy_above_hull_meV_per_atom": 23, "magnetic_order": "ferromagnetic"}, "notes_on_the_results": {"notes": ["The free electrons' plasma energy is 2.60 eV (2.7 across c and 2.5 along c). The mean ε₁ first rises through zero at 0.62 eV, but with an ε₂ of 10 that is too damped to count as a plasmon. The lowest zero that is sharp, or has little loss, is the plasmon at 11.80 eV.", "Up to 8 eV, the mean ε₂ of the transitions between bands has a local peak of 18 at 2.9 eV. It is already over 1 at 0.3 eV, the lowest energy that is looked at, so no onset is given. A clear window, in which it stays under 1 just above the plasmon, is looked for only where the plasmon lies under 5 eV.", "At 633 nm, depending on the polarisation, it reflects 44% across c and 36% along c, a contrast of 8 points.", "Between 0.5 and 5 eV, a small sphere of it in water absorbs with its most prominent peak at 0.62 eV, where its cross-section for each volume is 5.7 μm² per μm³ and ε is 0.06 + 9.7i. By 5 eV that cross-section has risen further, to 76. The sphere's plasmon needs ε₁ near −3.5 and a small ε₂.", "From 4.37 eV to 5.89 eV, ε₁ is negative for one polarisation and positive for another, and that is the widest of several such stretches. But to count as hyperbolic it has to be larger in size than ε₂ in both, and no such range is 0.05 eV wide. Within that stretch it comes nearest at 5.36 eV, where ε is −2.5 + 5.2i across c and 1.3 + 5.4i along c.", "The remaining notes are on the crystal's structure and ground state.", "DFT often gives a metal weak moments that the real one lacks, so this one's may not be real."]}, "run_times": {"this_property": ["r²SCAN single point with independent-particle optics (5 atoms, 700 k-points, 175-point k-mesh for the optics, 67 bands, k·p interpolation between the k-points, spin-polarised): 48 s on 4 vCPUs (AMD EPYC)."]}}